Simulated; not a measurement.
{"formula": "LaYMo2O8", "space_group": "I-4", "property": "electric field gradients and quadrupole couplings", "method": {"name": "r²SCAN+U (U = 2.7 eV on Mo)", "program": "dft", "known_error": "In our tests on 74 crystals, none a known magnet or with a U, 83 quadrupole couplings lay typically 10% from the measured ones, but small ones can be far off, and in four salts with nearly degenerate d orbitals Fe's Mössbauer splittings were mostly 1.6 to 3 times too large."}, "notes": ["The gradients are for atoms at rest. Vzz is the tensor's principal value of largest size. A coupling is the size of eQVzz/h, for the isotope's tabulated quadrupole moment Q (Stone, IAEA, INDC(NDS)-0833, 2021). A site's number counts its element's sites in the structure's order.", "The gradients are those of the magnetic state, whose order, uneven filling of the orbitals or slight distortion can give a site a gradient or an asymmetry that the structure's symmetry forbids. Where it makes a site's atoms differ, the largest is given. An NQR line leaves out the hyperfine field of that order, which would split it.", "The remaining notes are on the crystal's structure and ground state.", "The gap in r²SCAN+U may be too narrow, but a U on Mo or W can also open a gap in a crystal that is really a metal.", "r²SCAN+U can choose the wrong magnetic order, or give one to a crystal that really has none.", "A U can give moments to a compound with one d electron that really has none, as it does the metal SrVO₃, and VO₂, whose ions really pair."], "caution": "Some of these results are doubtful; see the notes after them.", "structure": {"cell": {"a": 5.304, "c": 11.351}, "sites": [["La", "2a", 0, 0, 0], ["Y", "2c", 0, 0.5, 0.25], ["Mo", "2b", 0, 0, 0.5], ["Mo", "2d", 0, 0.5, 0.75], ["O", "8g", 0.1529, 0.2577, 0.4166], ["O", "8g", 0.1742, 0.7509, 0.8281]], "relaxed_in": "r²SCAN+U (U = 2.7 eV on Mo)", "starting_structure": "a calculated one from the Alexandria database"}, "values": {"sites": {"La": {"Vzz_1e21_V_per_m2": -0.67, "asymmetry": 0.09, "Vzz_axis": "along c", "isotope": "139La", "quadrupole_coupling_size_MHz": 3.33, "highest_NQR_line_MHz": 0.713}, "Y": {"Vzz_1e21_V_per_m2": -0.111, "asymmetry": 0.15}, "Mo1": {"Vzz_1e21_V_per_m2": -7.11, "asymmetry": 0.04, "isotope": "95Mo", "quadrupole_coupling_size_MHz": 3.78, "highest_NQR_line_MHz": 1.13}, "Mo2": {"Vzz_1e21_V_per_m2": -0.24, "asymmetry": 0.78, "isotope": "95Mo", "quadrupole_coupling_size_MHz": 0.125, "highest_NQR_line_MHz": 0.034}, "O1": {"Vzz_1e21_V_per_m2": -4.44, "asymmetry": 0.92, "isotope": "17O", "quadrupole_coupling_size_MHz": 2.75, "highest_NQR_line_MHz": 0.736}, "O2": {"Vzz_1e21_V_per_m2": 4.08, "asymmetry": 0.84, "isotope": "17O", "quadrupole_coupling_size_MHz": 2.53, "highest_NQR_line_MHz": 0.686}}}, "ground_state": {"method": "r²SCAN+U", "program": "dft", "energy_above_hull_meV_per_atom": 35, "magnetic_order": "antiferromagnetic"}, "notes_on_the_results": {"notes": ["Where the asymmetry is near 1, Vzz's sign and axis say little.", "The remaining notes are on the crystal's structure and ground state.", "The electrons with a U may settle in several states, and this is the lowest that a search found in this cell."]}, "run_times": {"this_property": ["r²SCAN+U single point with electric field gradients (24 atoms, 128 k-points, spin-polarised): 94 s on 16 vCPUs (AMD EPYC)."]}}